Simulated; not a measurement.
{"formula": "Ca2InAl", "space_group": "Fm-3m", "property": "plasma frequency and Fermi velocity", "method": {"name": "r²SCAN", "program": "The DFT code and BoltzTraP2 26.3.1", "known_error": "In our tests on 28 metals, its plasma frequencies missed the measured ones by 13% in the median and were mostly too high, most of all in the magnets Fe and FeSn, at 1.7 and 2.6 times the measured."}, "notes": ["BoltzTraP2 interpolated the bands from 2925 irreducible k-points. The sums over the Fermi surface are at 300 K, without spin–orbit coupling. The plasma frequency is Drude's, unscreened. All electrons are taken to have one mean free path λ, which isn't calculated. Correlations that make electrons heavier are left out."], "structure": {"cell": {"a": 7.555}, "sites": [["Ca", "8c", 0.25, 0.25, 0.25], ["In", "4a", 0, 0, 0], ["Al", "4b", 0.5, 0.5, 0.5]], "relaxed_in": "r²SCAN", "starting_structure": "a calculated one from the Alexandria database"}, "values": {"plasma_frequency_eV": 5.92, "rms_fermi_velocity_1e5_m_per_s": 9.2, "resistivity_times_mean_free_path_1e-16_ohm_m2": 13.4}, "ground_state": {"method": "r²SCAN", "program": "dft", "energy_above_hull_meV_per_atom": 72, "magnetic_order": "none"}, "notes_on_the_results": {"notes": ["On their own k-mesh, these sums have 0.43 states per eV and atom at the Fermi level."]}, "run_times": {"this_property": ["r²SCAN single point with band energies, 9 runs (4 atoms, 432 k-points): from 6 s (bands at 35 k-points) to 20 s (bands at 320 k-points) on 4 vCPUs (Intel Xeon), summing to 2.1 min.", "r²SCAN single point with band energies, 2 runs (4 atoms, 432 k-points): 10 s (bands at 1,059 k-points) and 19 s (bands at 2,925 k-points) on 16 vCPUs (Intel Xeon).", "BoltzTraP2, band interpolation and Boltzmann transport, 6 runs (4 atoms): from 7 s (3 bands, 35 irreducible k-points) to 1.8 min (4 bands, 2,925 irreducible k-points) on 4 vCPUs (AMD EPYC), summing to 2.6 min.", "Together these used 27 vCPU-minutes."]}}